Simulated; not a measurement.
{"title": "A matched pair for the selective deposition of HfO₂: Hf(NMe₂)₄, with imidazole as the inhibitor, on W(110) and on HfO₂", "precursor": "Hf(NMe₂)₄ [tetrakis(dimethylamido)hafnium]", "inhibitor": "imidazole", "series": ["Selective deposition: Hf(NMe₂)₄ [tetrakis(dimethylamido)hafnium], after each inhibitor, on two surfaces. The first is bare W(110), and the second is amorphous HfO₂ with 6.7 OH per nm²"], "method": "Plane-wave PAW DFT, on periodic slabs. Learned potentials quenched any glass and proposed the poses and paths, and r²SCAN+rVV10 refined the lowest, so it gives the structures, bond lengths and charges. The other functionals' energies are single points on those structures, with hybrids only where the slab has a gap. A lower pose or path may exist, and only a few sorts of first reaction were searched. On a layer those were up to three sorts at what is left of the surface, and one attack on the inhibitor.", "known_errors": "Such calculations failed our test of whether they predict a measured selectivity. A kinetic rule, which we fixed beforehand, turned their energies into a call of growth on one surface, on the other, or with no selectivity. It was right for 22 of 50 published cases (44%), where always saying “no selectivity” is right for 25. Of the 25 selective cases it got 6 and had 3 backwards, and it called 9 of the other 25 selective. Where all the functionals agreed it was right for 19 of 38. On 24 further cases it got 11, as does that same guess. This tests the slabs, the energies and that rule together, and says nothing of any one energy's accuracy. The simpler comparisons of rates that are given here weren't tested themselves, and neither they nor the methods' agreement should be read as a forecast of whether or where a film grows. Each surface is one small, ideal patch, which is taken to stay as it is. A rate is that of the most reactive site that was found, however scarce, so a face with few such sites can seem as reactive as one with many. Steps, grain boundaries, dirt, later reactions, the precursor's decomposition in the gas and the growth of nuclei are left out, so a ratio of first steps' rates isn't a film's selectivity. This method's transition states missed our check against measurements: r²SCAN+rVV10 put 18 of 19, mostly of small molecules on silicon and metals, lower against the gas than experiments do, and was off by 0.38 eV on average (76% of their mean size, or 3.7 decades in a rate at 250 °C), and rev-vdW-DF2 by 0.30 eV (59%). A second check judged r²SCAN+rVV10's mean errors by pass marks that we fixed beforehand. Its measurements are mostly of small molecules, and its desorptions mostly of weakly bound ones, near 200 K. The 55 free-energy barriers to desorption from metals were 22% off, mostly too high, which passes, but is no better than guessing one value for all (rev-vdW-DF2 was 30% off, mostly too low, and misses). Without Au and Ag r²SCAN+rVV10's error is 32%, which would miss. The 31 on bare oxides and graphite were 18% off, which passes (rev-vdW-DF2 was 29% off, and misses). The 20 prefactors of desorption were 1.5 decades off, mostly too high, which only just passes, but is no better than guessing one value for all. The 16 free-energy barriers to a first reaction on metals were 26% off, mostly too low, which misses (rev-vdW-DF2 was 26% off, mostly too low, and misses). The 14 free-energy barriers to a layer's decomposition on metals were 51% off, mostly too high, which misses, and is no better than guessing one value for all (rev-vdW-DF2 was 50% off, and misses). The worst was four times too high, in a perfect layer that left its fragments no free site, and 3 more layers gave no value. The 10 chances that a precursor reacts at a collision were 4.2 decades off, too high in 8, which misses, and is no better than guessing one value for all (rev-vdW-DF2 was 4.0 decades off, too high in 8, and misses). About half of those references are our estimates from the dose that saturates a face, whereas the calculation is for its best site. The 12 chances that H₂ or CH₄ reacts at a collision with a metal were 1.6 decades off, too high in 12, which passes (rev-vdW-DF2 was 1.0 decades off, too high in 10, and passes). The 43 full layers' densities were 27% off, which misses. On metals the outcome was right for 42 of 43 molecules that react on heating, and 18 of 27 that leave whole, which misses. Another 5 of its slowest cases hadn't ended. No rate was checked for a precursor of Mo, Ru or Hf, on a native oxide, or for any precursor on a layer.", "definitions": "Energies are electronic ones, in eV, with no zero-point term. A binding energy, a top and a reaction energy count from the surface and the molecule apart, and are negative where they lie lower. A reaction's top is its highest saddle, or what stands in for one, and its products may lie higher still. Its barrier is that top above the whole molecule's bound state, as it's given. No barrier was searched between that state and the gas or a path's start, so the desorption barrier is taken as the binding's size. A reaction's values are those of the site where its path was followed, and its product may lie lower at another. A table of the fastest reaction's rates takes each method's own fastest at each temperature. But on a layer each reaction's way in from the gas was followed too, and gives the top where it's the harder step. A layer's loss counts from the intact layer, with any co-reactant apart. It's that of one of the better-held molecules, so a weaker one may go sooner, and the last ones later. A method that has no value for it is given r²SCAN+rVV10's in the fates. Those and the uptakes are a freshly dosed layer's, before any co-reactant. A star marks what is bound to the surface, and ·H a molecule or ligand that has taken up a hydrogen.", "rates": {"about": "Rates are by transition-state theory, from each named method's energies on r²SCAN+rVV10's structures, with a value for each temperature. The spread is the range of the methods' logarithms. rev-vdW-DF2 and optB88-vdW are close kin, so their agreement shows little. Gases are ideal, with their translation, rigid rotation, symmetry number and spin. Calculated vibrations are r²SCAN+rVV10's harmonic ones, of the whole molecule and of the surface's light atoms that it engages. A small imaginary one counts as real, and any under 50 cm⁻¹ is raised to that. Estimated vibrations come from a rule of ours, which turns a gas's rigid motions into soft vibrations and is fitted to calculated ones, so their prefactors are only typical ones. On 919 calculated states, most of them outside that fit, it misses the free energy's thermal part by 12% on average (about 13-fold in a rate at 280 °C), and by far more with bulky ligands, so it's shifted to match a like calculated state where there is one. For a bulky precursor that is bonded or reacting on an insulator's layer, that shift instead comes from fits of ours to how tightly its structure is held, made on about 4,000 calculated states. With each face left out in turn, they miss those states' thermal part by 5% on average (about threefold in a rate at 250 °C). They're less sure in the most crowded states, and at a top that is no saddle. On a conductor's layer the same fits are used, and are less sure, since they were made on insulators. They're corrected there by half of their mean miss on the clean face, for that precursor or else for others. Every site is taken to cover 0.2 nm², to match the calculated one, to ignore its neighbours and to trap each molecule that strikes it while it's empty. Desorption follows from that by detailed balance. “At once” marks a constant over kT/h, about 10¹³ s⁻¹, where this theory fails and no spread is given. A reaction's rate is how fast an unreacted site is converted for good, if that were its only reaction. A product can fall back until its by-product leaves, or until a further step uses it up, which is assumed to take a second. Only the time that a site spends unreacted is counted, so a rate can exceed that step's. A reaction with no barrier, whose product lies below the bound molecule, is taken straight from the gas, with no wait as that molecule, so its rate is an upper limit. A layer's group that leaves as a molecule counts as lost only once it's in the gas. An H atom that splits off an arriving molecule on a metal is assumed not to return. The rate includes the wait for a molecule, so it can't exceed the collisions, and methods that all reach that limit may still differ on the barrier. Tunnelling, other conformers and a weakly bound molecule's free gliding are left out, so the spread isn't the whole error. These are single steps on an ideal face, and not rates of growth.", "celsius": [150, 250, 350], "pressures_Pa": {"precursor": 10, "inhibitor": 100}}, "surfaces": {"W(110)": {"is": "bare W(110)", "work_function_eV": {"r²SCAN+rVV10": 4.99}}, "HfO₂": {"is": "amorphous HfO₂ with 6.7 OH per nm²", "note": "This is one patch of 1.2 nm² of one glass, whose sites differ from each other and from other patches'.", "slab's_band_edges_from_the_vacuum_eV": {"r²SCAN+rVV10": {"highest_filled": -5.69, "lowest_empty": -1.4}, "HSE06-D3(BJ)": {"highest_filled": -6.39, "lowest_empty": -1.07}}}}, "precursor_on_the_clean_surfaces": {"W(110)": {"cell": "1.13 nm², 64 atoms before the gas, 3×3 k-points and 510 eV", "whole_molecule": {"held_by": "3 bonds between its Hf and the face's W and 3 bonds between its N and the face's W", "shortest_distances_Å": {"its Hf to the face's W": 2.97, "its N to the face's W": 2.3}, "its_most_stretched_bond": "Hf–N, by 7%", "bader_charge_of_the_bound_molecule_e": -0.37, "binding_energy_eV": {"r²SCAN+rVV10": -4.02, "rev-vdW-DF2": -3.41, "optB88-vdW": -3.36, "spread": "0.66 eV (16%)"}, "vibrations": "calculated", "desorption": {"log10_rate_constant_per_second": {"r²SCAN+rVV10": [-23.7, -14.6, -8.5], "rev-vdW-DF2": [-16.6, -8.8, -3.6], "optB88-vdW": [-15.9, -8.3, -3.2], "spread": [7.8, 6.3, 5.3]}}}, "fastest_reaction_by_r²SCAN+rVV10_at_250_C": {"equation": "Hf(NMe₂)₄ → C₈H₂₃HfN₄* + H*, by C–H scission", "sort": "scission of one of its C–H bonds", "lengths_at_its_top_Å": {"C–H, parting": 1.48}, "bader_charge_of_the_gas's_atoms_at_its_end_e": -1.24, "barrier_eV": {"r²SCAN+rVV10": 0.4, "rev-vdW-DF2": 0.37, "optB88-vdW": 0.44, "spread": "0.07 eV (18%)"}, "reaction_energy_eV": {"r²SCAN+rVV10": -4.89, "rev-vdW-DF2": -4.13, "optB88-vdW": -3.96, "spread": "0.93 eV (19%)"}, "vibrations": "calculated"}, "log10_rate_of_the_fastest_reaction_per_site_per_second": {"r²SCAN+rVV10": [4.1, 4.1, 4.0], "rev-vdW-DF2": [4.1, 4.1, 4.0], "optB88-vdW": [4.1, 4.1, 4.0], "spread": [0.0, 0.0, 0.0]}, "other_reactions": [{"equation": "Hf(NMe₂)₄ → Hf(NMe₂)₃* + NMe₂*", "doubts": ["Some of these results are doubtful; see the notes after them."], "r²SCAN+rVV10": {"reaction_energy_eV": -4.24}, "notes_on_the_results": {"doubts": ["At 250 °C its product mostly falls back.", "One of its bonds parts where no saddle was located, so its saddle is that of another stage."]}}]}, "HfO₂": {"doubts": ["Some of these results are doubtful; see the notes after them."], "whole_molecule": {"held_by": "1 bond between its Hf and the face's O, 1 bond between its N and the face's Hf and 1 hydrogen bond between its N and the face's H", "shortest_distances_Å": {"its Hf to the face's O": 2.13, "its N to the face's Hf": 2.33, "its N to the face's H": 1.88}, "its_most_stretched_bond": "Hf–N, by 11%", "bader_charge_of_the_bound_molecule_e": 0.07, "binding_energy_eV": {"r²SCAN+rVV10": -2.19, "rev-vdW-DF2": -1.83, "optB88-vdW": -2.14, "HSE06-D3(BJ)": -2.18, "ωB97M-V": -2.24, "spread": "0.41 eV (19%)"}, "vibrations": "calculated", "desorption": {"log10_rate_constant_per_second": {"r²SCAN+rVV10": [-2.5, 2.2, 5.5], "rev-vdW-DF2": [1.7, 5.7, 8.3], "optB88-vdW": [-1.9, 2.7, 5.9], "HSE06-D3(BJ)": [-2.4, 2.3, 5.5], "ωB97M-V": [-3.2, 1.7, 5.0], "spread": [4.9, 4.0, 3.3]}}}, "fastest_reaction_by_r²SCAN+rVV10_at_250_C": {"equation": "O–H* + Hf(NMe₂)₄ → O–Hf(NMe₂)₃* + HNMe₂", "doubts": ["Some of these results are doubtful; see the notes after them."], "sort": "exchange of its NMe₂ with the face's O–H", "lengths_at_its_top_Å": {"O–H, parting": 1.1, "H–N, forming": 1.5, "Hf–O, forming": 2.56}, "barrier_eV": {"r²SCAN+rVV10": 0.13, "rev-vdW-DF2": 0.16, "optB88-vdW": 0.12, "HSE06-D3(BJ)": 0.13, "ωB97M-V": 0.11, "spread": "0.05 eV (38%)"}, "desorption_barrier_of_the_by_product_eV": {"r²SCAN+rVV10": 1.08, "rev-vdW-DF2": 0.94, "optB88-vdW": 1.08, "HSE06-D3(BJ)": 0.92, "ωB97M-V": 1.17, "spread": "0.25 eV (23%)"}, "vibrations": "calculated and estimated", "notes_on_the_results": {"doubts": ["Another proposed path, which might be lower, came to nothing in DFT."]}}, "log10_rate_of_the_fastest_reaction_per_site_per_second": {"r²SCAN+rVV10": [4.1, 4.1, 4.0], "rev-vdW-DF2": [4.1, 4.1, 3.9], "optB88-vdW": [4.1, 4.1, 4.0], "HSE06-D3(BJ)": [4.1, 4.1, 4.0], "ωB97M-V": [4.1, 4.1, 4.0], "spread": [0.0, 0.0, 0.1]}, "other_reactions": [{"equation": "Hf(NMe₂)₄ → HfC₈H₂₄N₄(H)*, with what it took from the face in brackets", "no_result": "DFT followed it, but its top, its product or its rate was unsound, so its values are left out. As calculated it wasn't clearly faster than those that are given, though it might be."}, {"equation": "Hf(NMe₂)₄ → Hf(NMe₂)₃* + NMe₂*", "no_result": "DFT followed it, but its top, its product or its rate was unsound, so its values are left out. As calculated it wasn't clearly faster than those that are given, though it might be."}], "notes_on_the_results": {"doubts": ["The face has rearranged under the bound molecule, in that 1 of its Hf–O bonds parted. The binding includes that, and no barrier to it was searched for."]}}}, "inhibitor_on_the_clean_surfaces": {"W(110)": {"cell": "1.13 nm², 64 atoms before the gas, 3×3 k-points and 510 eV", "whole_molecule": {"held_by": "3 bonds between its C and the face's W and 3 bonds between its N and the face's W", "shortest_distances_Å": {"its C to the face's W": 2.15, "its N to the face's W": 2.14}, "its_most_stretched_bond": "C–N, by 11%", "bader_charge_of_the_bound_molecule_e": -1.34, "binding_energy_eV": {"r²SCAN+rVV10": -2.85, "rev-vdW-DF2": -2.49, "optB88-vdW": -2.32, "spread": "0.53 eV (19%)"}, "vibrations": "calculated", "desorption": {"log10_prefactor_per_second_at_250_C": 19.1, "log10_rate_constant_per_second": {"r²SCAN+rVV10": [-14.8, -8.3, -3.9], "rev-vdW-DF2": [-10.5, -4.8, -1.0], "optB88-vdW": [-8.5, -3.2, 0.3], "spread": [6.3, 5.1, 4.2]}}}, "fastest_reaction_by_r²SCAN+rVV10_at_250_C": {"equation": "imidazole → N₂C₃H₃* + H*, by N–H scission", "doubts": ["Some of these results are doubtful; see the notes after them."], "sort": "scission of its N–H bond", "lengths_at_its_top_Å": {"N–H, parting": 1.37}, "bader_charge_of_the_gas's_atoms_at_its_end_e": -1.77, "barrier_eV": {"r²SCAN+rVV10": 1.06, "rev-vdW-DF2": 1.11, "optB88-vdW": 1.19, "spread": "0.13 eV (12%)"}, "top_eV": {"r²SCAN+rVV10": -1.78, "rev-vdW-DF2": -1.38, "optB88-vdW": -1.13, "spread": "0.65 eV (37%)"}, "reaction_energy_eV": {"r²SCAN+rVV10": -3.25, "rev-vdW-DF2": -2.73, "optB88-vdW": -2.53, "spread": "0.72 eV (22%)"}, "vibrations": "calculated and estimated", "log10_prefactor_per_second_at_250_C": 13.7, "notes_on_the_results": {"doubts": ["Its reaction energy is that of a lower form of the product, to which no way was calculated."]}}, "log10_rate_of_the_fastest_reaction_per_site_per_second": {"r²SCAN+rVV10": [3.0, 4.9, 5.4], "rev-vdW-DF2": [2.5, 4.6, 5.3], "optB88-vdW": [1.5, 3.8, 5.1], "spread": [1.5, 1.1, 0.3]}, "other_reactions": [{"equation": "imidazole → C₃H₃N₂* + H*, by C–H scission", "doubts": ["Some of these results are doubtful; see the notes after them."], "r²SCAN+rVV10": {"reaction_energy_eV": -3.29}, "notes_on_the_results": {"doubts": ["Another proposed path, which might be lower, came to nothing in DFT.", "Its reaction energy is that of a lower form of the product, to which no way was calculated."]}}]}, "HfO₂": {"whole_molecule": {"held_by": "1 bond between its N and the face's Hf and 1 hydrogen bond between its H and the face's O", "shortest_distances_Å": {"its N to the face's Hf": 2.44, "its H to the face's O": 2.22}, "bader_charge_of_the_bound_molecule_e": 0.05, "binding_energy_eV": {"r²SCAN+rVV10": -1.52, "rev-vdW-DF2": -1.34, "optB88-vdW": -1.53, "HSE06-D3(BJ)": -1.57, "ωB97M-V": -1.63, "spread": "0.29 eV (19%)"}, "vibrations": "calculated", "desorption": {"log10_prefactor_per_second_at_250_C": 17.6, "log10_rate_constant_per_second": {"r²SCAN+rVV10": [1.0, 4.2, 6.3], "rev-vdW-DF2": [3.1, 5.9, 7.8], "optB88-vdW": [0.9, 4.1, 6.2], "HSE06-D3(BJ)": [0.4, 3.7, 5.9], "ωB97M-V": [-0.3, 3.1, 5.4], "spread": [3.4, 2.8, 2.4]}}}, "fastest_reaction_by_r²SCAN+rVV10_at_250_C": {"equation": "OH* + imidazole → N₂C₃H₃* + H₂O (one of its paths)", "sort": "condensation of its N–H with the face's O–H group", "lengths_at_its_top_Å": {"N–H, parting": 1.72, "H–O, forming": 1.02, "Hf–N, forming": 2.62}, "barrier_eV": {"r²SCAN+rVV10": 1.37, "rev-vdW-DF2": 1.36, "optB88-vdW": 1.41, "HSE06-D3(BJ)": 1.35, "ωB97M-V": 1.47, "spread": "0.12 eV (9%)"}, "top_eV": {"r²SCAN+rVV10": -0.15, "rev-vdW-DF2": 0.02, "optB88-vdW": -0.12, "HSE06-D3(BJ)": -0.22, "ωB97M-V": -0.16, "spread": "0.24 eV (160%)"}, "desorption_barrier_of_the_by_product_eV": {"r²SCAN+rVV10": 0.43, "rev-vdW-DF2": 0.31, "optB88-vdW": 0.35, "HSE06-D3(BJ)": 0.33, "ωB97M-V": 0.35, "spread": "0.12 eV (28%)"}, "vibrations": "calculated", "log10_prefactor_per_second_at_250_C": 12.7}, "log10_rate_of_the_fastest_reaction_per_site_per_second": {"r²SCAN+rVV10": [0.1], "rev-vdW-DF2": [-2.6, -0.3, -0.1], "optB88-vdW": [-3.3, -0.3, 0.9], "HSE06-D3(BJ)": [-2.6, 0.3, 1.7], "ωB97M-V": [-4.0, -0.8]}, "other_reactions": [{"equation": "imidazole → N₂C₃H₃* + H*, by N–H scission", "r²SCAN+rVV10": {"reaction_energy_eV": -0.95}, "notes_on_the_results": {"doubts": ["At 250 °C its product mostly falls back."]}}, {"equation": "OH* + imidazole → N₂C₃H₃* + H₂O (one of its paths)", "doubts": ["Its rate, and any one energy for its whole equation, let the by-product leave as the product takes its settled form, which has more bonds to the face. No barrier to that was searched for, so the rate is an upper limit."]}]}}, "inhibitor_layers": {"W(110)": {"form": "a layer of C₃H₃N₂ from imidazole, held by C–W and N–W bonds (imidazole → C₃H₃N₂* + ½ H₂)", "molecules_in_the_cell": 9, "molecules_per_nm2": 6.1, "height_Å": 5.1, "bonds_to_the_face": {"C–W": {"for_each_molecule": 1.7, "mean_Å": 2.29}, "N–W": {"for_each_molecule": 1.3, "mean_Å": 2.24}}, "share_of_the_face_hidden_from_above": 0.98, "widest_opening_from_above_Å": 0.6, "widest_opening_with_one_missing_Å": 2.7, "energy_of_adding_the_first_eV": {"r²SCAN+rVV10": -2.39, "rev-vdW-DF2": -2.13, "optB88-vdW": -2.07, "spread": "0.32 eV (13%)"}}, "HfO₂": {"form": "a layer of C₃H₃N₂ from imidazole, held by N–Hf bonds, in place of some of the face's OH (imidazole + OH* → C₃H₃N₂* + H₂O)", "molecules_in_the_cell": 4, "molecules_per_nm2": 3.3, "height_Å": 2.6, "bonds_to_the_face": {"N–Hf": {"for_each_molecule": 1.5, "mean_Å": 2.37}, "C–Hf": {"for_each_molecule": 0.2, "mean_Å": 2.75}}, "hydrogen_bonds": {"the face's O–H to its N": {"for_each_molecule": 0.2, "mean_Å": 1.7}}, "share_of_the_face_hidden_from_above": 0.64, "widest_opening_from_above_Å": 4.7, "widest_opening_with_one_missing_Å": 4.9, "face's_protons_left_in_the_cell": {"O–H": 3}, "energy_of_adding_the_first_eV": {"r²SCAN+rVV10": 0.03, "rev-vdW-DF2": 0.12, "optB88-vdW": 0.05, "HSE06-D3(BJ)": -0.1, "ωB97M-V": -0.01, "spread": "0.22 eV"}, "loss_by_heat": {"equation": "imidazole* → imidazole", "doubts": ["Some of these results are doubtful; see the notes after them."], "reaction_energy_with_the_by_product_in_the_gas_eV": {"r²SCAN+rVV10": 1.86, "rev-vdW-DF2": 1.71, "optB88-vdW": 1.86, "HSE06-D3(BJ)": 1.82, "ωB97M-V": 1.97, "spread": "0.26 eV (14%)"}, "vibrations": "estimated", "log10_rate_per_molecule_per_second": {"r²SCAN+rVV10": [-4.3, -0.1, 2.8], "rev-vdW-DF2": [-2.6, 1.3, 4.0], "optB88-vdW": [-4.4, -0.1, 2.7], "HSE06-D3(BJ)": [-3.9, 0.3, 3.1], "ωB97M-V": [-5.7, 1.9]}, "notes_on_the_results": {"doubts": ["Its energy rises all the way to its products, with no transition state.", "The layer is crowded, in that its weakest molecule gains 0.5 eV less than a lone one in r²SCAN+rVV10. Any one molecule's loss can relieve that, so a fast loss may only thin the layer."]}}, "notes_on_the_results": {"doubts": ["At 200 °C, with the inhibitor at 100 Pa and what it gives off at 0.1 Pa, this layer's free energy is about 0.3 eV a cell above that of a layer of 1 molecule, by r²SCAN+rVV10 and a lone molecule's thermal terms. So it would fill only with more of the inhibitor, or less of that gas."]}}}, "precursor_on_a_full_layer": {"W(110)": {"cell": "1.48 nm², with 156 atoms in the slab and its layer, 2×2 k-points and a cutoff of 510 eV", "whole_molecule": {"held_by": "no bond or hydrogen bond, going by distances", "shortest_distances_Å": {"its Hf to an inhibitor's H": 3.21}, "height_of_its_Hf_above_the_undisturbed_layer's_highest_heavy_atom_Å": 3.8, "bader_charge_of_the_bound_molecule_e": -0.01, "binding_energy_eV": {"r²SCAN+rVV10": -0.75, "rev-vdW-DF2": -0.59, "optB88-vdW": -0.86, "spread": "0.27 eV (36%)"}, "vibrations": "estimated", "desorption": {"log10_prefactor_per_second_at_250_C": 19.1, "log10_rate_constant_per_second": {"r²SCAN+rVV10": [11.5, 13.0, "at once"], "rev-vdW-DF2": ["at once", "at once", "at once"], "optB88-vdW": [10.2, 11.9, 13.0]}}}, "fastest_reaction_by_r²SCAN+rVV10_at_250_C": {"equation": "[C₃H₂N₂]H* + Hf(NMe₂)₄ → [C₃H₂N₂]Hf(NMe₂)₃* + HNMe₂, where the inhibitor's group is in square brackets", "sort": "an attack at the inhibitor's own N–H", "lengths_at_its_top_Å": {"N–H, parting": 2.3, "H–N, forming": 1.02, "Hf–N, forming": 2.58}, "barrier_eV": {"r²SCAN+rVV10": 1.35, "rev-vdW-DF2": 1.47, "optB88-vdW": 1.39, "spread": "0.12 eV (9%)"}, "top_eV": {"r²SCAN+rVV10": 0.6, "rev-vdW-DF2": 0.88, "optB88-vdW": 0.53, "spread": "0.35 eV (58%)"}, "reaction_energy_with_the_by_product_in_the_gas_eV": {"r²SCAN+rVV10": 0.34, "rev-vdW-DF2": 0.57, "optB88-vdW": 0.36, "spread": "0.23 eV (68%)"}, "desorption_barrier_of_the_by_product_eV": "The products lie under 0.1 eV higher apart than where the path ended, which may be a strained state.", "vibrations": "estimated", "log10_prefactor_per_second_at_250_C": 8.2}, "log10_rate_of_the_fastest_reaction_per_site_per_second": {"r²SCAN+rVV10": [-14.9, -13.4, -12.4], "rev-vdW-DF2": [-18.3, -16.1, -14.6], "optB88-vdW": [-14.1, -12.7, -11.8], "spread": [4.2, 3.4, 2.8]}}, "HfO₂": {"note": "These take the layer as given, though r²SCAN+rVV10 doesn't show it to stay at 150 or 350 °C.", "not_searched": ["The clean face's reaction Hf(NMe₂)₄ → Hf(NMe₂)₃* + NMe₂* wasn't searched here."], "whole_molecule": {"held_by": "bonding of its Hf to an inhibitor's N", "shortest_distances_Å": {"its Hf to an inhibitor's N": 2.5}, "height_of_its_Hf_above_the_undisturbed_layer's_highest_heavy_atom_Å": -0.3, "bader_charge_of_the_bound_molecule_e": -0.01, "binding_energy_eV": {"r²SCAN+rVV10": -1.43, "rev-vdW-DF2": -1.19, "optB88-vdW": -1.63, "HSE06-D3(BJ)": -1.5, "ωB97M-V": -1.59, "spread": "0.44 eV (31%)"}, "vibrations": "estimated", "desorption": {"log10_prefactor_per_second_at_250_C": 21.7, "log10_rate_constant_per_second": {"r²SCAN+rVV10": [5.8, 8.9, 10.9], "rev-vdW-DF2": [8.7, 11.2, 12.9], "optB88-vdW": [3.4, 6.9, 9.3], "HSE06-D3(BJ)": [4.9, 8.1, 10.3], "ωB97M-V": [3.9, 7.3, 9.6], "spread": [5.3, 4.3, 3.6]}}}, "fastest_reaction_by_r²SCAN+rVV10_at_250_C": {"equation": "O–H* + Hf(NMe₂)₄ → O–Hf(NMe₂)₃* + HNMe₂", "sort": "exchange of its NMe₂ with the face's O–H", "lengths_at_its_top_Å": {"O–H, parting": 1.11, "H–N, forming": 1.48, "Hf–O, forming": 3.96}, "barrier_eV": {"r²SCAN+rVV10": 0.21, "rev-vdW-DF2": 0.18, "optB88-vdW": 0.15, "HSE06-D3(BJ)": 0.17, "ωB97M-V": 0.25, "spread": "0.10 eV (48%)"}, "top_eV": {"r²SCAN+rVV10": -1.22, "rev-vdW-DF2": -1.01, "optB88-vdW": -1.48, "HSE06-D3(BJ)": -1.33, "ωB97M-V": -1.34, "spread": "0.47 eV (39%)"}, "reaction_energy_with_the_by_product_in_the_gas_eV": {"r²SCAN+rVV10": -2.21, "rev-vdW-DF2": -1.78, "optB88-vdW": -2.17, "HSE06-D3(BJ)": -2.26, "ωB97M-V": -2.48, "spread": "0.70 eV (32%)"}, "desorption_barrier_of_the_by_product_eV": "The products lie under 0.1 eV higher apart than where the path ended, which may be a strained state.", "vibrations": "calculated and estimated", "log10_prefactor_per_second_at_250_C": 13.2}, "log10_rate_of_the_fastest_reaction_per_site_per_second": {"r²SCAN+rVV10": [4.1, 4.1, 4.0], "rev-vdW-DF2": [4.1, 4.0, 3.2], "optB88-vdW": [4.1, 4.1, 4.0], "HSE06-D3(BJ)": [4.1, 4.1, 4.0], "ωB97M-V": [4.1, 4.1, 4.0], "spread": [0.0, 0.1, 0.8]}, "other_reactions": [{"equation": "[C₃H₃N₂]H* + Hf(NMe₂)₄ → [C₃H₃N₂]Hf(NMe₂)₃* + HNMe₂, where the inhibitor's group is in square brackets", "r²SCAN+rVV10": {"reaction_energy_with_the_by_product_in_the_gas_eV": -1.21}}]}}, "precursor_on_a_layer_with_one_molecule_missing": {"W(110)": {"cell": "1.48 nm², with 148 atoms in the slab and its layer, 2×2 k-points and a cutoff of 510 eV", "doubts": ["Some of these results are doubtful; see the notes after them."], "whole_molecule": {"held_by": "no bond or hydrogen bond, going by distances", "shortest_distances_Å": {"its H to an inhibitor's H": 2.12}, "height_of_its_Hf_above_the_undisturbed_layer's_highest_heavy_atom_Å": 3.2, "bader_charge_of_the_bound_molecule_e": -0.01, "binding_energy_eV": {"rev-vdW-DF2": -1.02, "optB88-vdW": -1.28}, "vibrations": "estimated", "desorption": {"log10_prefactor_per_second_at_250_C": 19.1, "log10_rate_constant_per_second": {"r²SCAN+rVV10": [6.1, 8.6, 10.3], "rev-vdW-DF2": [8.3, 10.4, 11.8], "optB88-vdW": [5.2, 7.9, 9.6], "spread": [3.1, 2.5, 2.2]}}}, "fastest_reaction_by_r²SCAN+rVV10_at_250_C": {"equation": "[C₃H₂N₂]H* + Hf(NMe₂)₄ → [C₃H₂N₂]Hf(NMe₂)₃* + HNMe₂, where the inhibitor's group is in square brackets", "sort": "an attack at the inhibitor's own N–H", "lengths_at_its_top_Å": {"N–H, parting": 1.84, "H–N, forming": 1.04}, "barrier_eV": {"r²SCAN+rVV10": 1.3, "rev-vdW-DF2": 1.43, "optB88-vdW": 1.39, "spread": "0.13 eV (10%)"}, "top_eV": {"r²SCAN+rVV10": 0.1, "rev-vdW-DF2": 0.41, "optB88-vdW": 0.11, "spread": "0.31 eV (310%)"}, "reaction_energy_with_the_by_product_in_the_gas_eV": {"r²SCAN+rVV10": -0.43, "rev-vdW-DF2": -0.12, "optB88-vdW": -0.31, "spread": "0.31 eV (72%)"}, "vibrations": "estimated", "log10_prefactor_per_second_at_250_C": 9.3}, "log10_rate_of_the_fastest_reaction_per_site_per_second": {"r²SCAN+rVV10": [-8.0, -7.6, -7.3], "rev-vdW-DF2": [-11.7, -10.7, -9.9], "optB88-vdW": [-8.1, -7.7, -7.4], "spread": [3.7, 3.1, 2.6]}, "other_reactions": [{"equation": "Hf(NMe₂)₄ → C₈H₂₃HfN₄* + H*, by C–H scission", "doubts": ["Some of these results are doubtful; see the notes after them."], "r²SCAN+rVV10": {"reaction_energy_eV": -0.29}, "notes_on_the_results": {"doubts": ["Its product has a HfC₈H₂₃N₄ with no bond to the face or the layer. Whether that would stay wasn't calculated.", "The search moved inhibitors by up to 1.6 Å across the face, and the energies include that. No barrier to those moves was calculated, so the layer may block more than this shows."]}}, {"equation": "Hf(NMe₂)₄ → Hf(NMe₂)₃* + NMe₂*", "doubts": ["Some of these results are doubtful; see the notes after them."], "r²SCAN+rVV10": {"reaction_energy_eV": 0.86}, "notes_on_the_results": {"doubts": ["At 250 °C its product mostly falls back.", "The search moved inhibitors by up to 2.7 Å across the face, and the energies include that. No barrier to those moves was calculated, so the layer may block more than this shows."]}}], "notes_on_the_results": {"doubts": ["The search moved inhibitors by up to 1.6 Å across the face, and the energies include that. No barrier to those moves was calculated, so the layer may block more than this shows."]}}, "HfO₂": {"note": "These take the layer as given, though r²SCAN+rVV10 doesn't show it to stay at 150 or 350 °C.", "not_searched": ["The clean face's reaction Hf(NMe₂)₄ → Hf(NMe₂)₃* + NMe₂* wasn't searched here."], "whole_molecule": {"held_by": "no bond or hydrogen bond, going by distances", "shortest_distances_Å": {"its H to the face's Hf": 2.62}, "height_of_its_Hf_above_the_undisturbed_layer's_highest_heavy_atom_Å": -0.1, "bader_charge_of_the_bound_molecule_e": 0.0, "binding_energy_eV": {"r²SCAN+rVV10": -1.27, "rev-vdW-DF2": -1.06, "optB88-vdW": -1.53, "HSE06-D3(BJ)": -1.48, "ωB97M-V": -1.42, "spread": "0.47 eV (37%)"}, "vibrations": "estimated", "desorption": {"log10_prefactor_per_second_at_250_C": 19.1, "log10_rate_constant_per_second": {"r²SCAN+rVV10": [5.3, 8.0, 9.8], "rev-vdW-DF2": [7.9, 10.0, 11.5], "optB88-vdW": [2.2, 5.4, 7.6], "HSE06-D3(BJ)": [2.8, 5.9, 8.0], "ωB97M-V": [3.5, 6.5, 8.5], "spread": [5.7, 4.6, 3.9]}}}, "fastest_reaction_by_r²SCAN+rVV10_at_250_C": {"equation": "[C₃H₃N₂]H* + Hf(NMe₂)₄ → [C₃H₃N₂]Hf(NMe₂)₃* + HNMe₂, where the inhibitor's group is in square brackets", "doubts": ["Some of these results are doubtful; see the notes after them."], "sort": "an attack at the inhibitor's own N–H", "lengths_at_its_top_Å": {"N–H, parting": 1.16, "H–N, forming": 1.48, "Hf–N, forming": 3.67}, "barrier_eV": {"r²SCAN+rVV10": 0.07, "rev-vdW-DF2": -0.02, "optB88-vdW": 0.17, "HSE06-D3(BJ)": 0.29, "ωB97M-V": 0.24, "spread": "0.31 eV"}, "top_eV": {"rev-vdW-DF2": -1.07, "optB88-vdW": -1.36, "HSE06-D3(BJ)": -1.19, "ωB97M-V": -1.18}, "reaction_energy_with_the_by_product_in_the_gas_eV": {"r²SCAN+rVV10": -1.84, "rev-vdW-DF2": -1.61, "optB88-vdW": -1.82, "HSE06-D3(BJ)": -1.76, "ωB97M-V": -2.0, "spread": "0.39 eV (21%)"}, "vibrations": "calculated and estimated", "log10_prefactor_per_second_at_250_C": 10.7, "notes_on_the_results": {"doubts": ["Its saddle wasn't followed down to the reactants and the products.", "Other bonds changed too, or an inhibitor was pushed up, and the energies include that."]}}, "log10_rate_of_the_fastest_reaction_per_site_per_second": {"r²SCAN+rVV10": [4.1, 4.1, 4.0], "rev-vdW-DF2": [4.1, 4.1, 3.8], "optB88-vdW": [4.1, 4.1, 4.0], "HSE06-D3(BJ)": [4.1, 4.1, 4.0], "ωB97M-V": [4.1, 4.1, 4.0], "spread": [0.0, 0.0, 0.2]}, "other_reactions": [{"equation": "Hf(NMe₂)₄ → its products* (H–N formed)", "doubts": ["Some of these results are doubtful; see the notes after them."], "r²SCAN+rVV10": {"reaction_energy_eV": -2.15}, "notes_on_the_results": {"doubts": ["No barrier was found.", "At 250 °C its product mostly falls back.", "That nothing hinders its way from the gas is the learned potential's finding alone.", "Other bonds changed too, or an inhibitor was pushed up, and the energies include that."]}}], "notes_on_the_results": {"doubts": ["The precursor binds less strongly here than on the full layer. That layer's pose was tried here too, less the missing molecule, and did worse than there."]}}}, "comparison": {"about": "These are calculated steps on ideal slabs, and no forecast of whether or where a film grows, even where the methods agree. A rule that we built on such steps called 22 of 50 published cases of selective deposition rightly (44%), where always saying “no selectivity” gets 25. What follows comes from the same states as the rates above. The precursor's uptake is how often an empty site gains it for at least a second. Where the bound molecule stays that long, every collision is assumed to count, less any that a calculated saddle before that state turns back. Otherwise it's the collisions times the chance of its likeliest reaction that leaves its central atom there. It has a range where a product can fall back or carry that atom off, or where the whole molecule, if it ignored its neighbours, would fill most sites but leaves within a second, as the further step that uses that state up takes a second or no time. Where r²SCAN+rVV10 has a by-product leave within that second, its calculated exit is the further step, and gives no range. By our own criterion the inhibitor stays where a lone molecule takes the layer's form within 100 s at 100 Pa, and then can't return to the gas within a second. A form that loses an H to a metal, or an acidic one to a bare metallic nitride's N or a metal's adsorbed O (whose hop to the metal is assumed), stays instead unless it's over 0.2 eV uphill in free energy, with that H adsorbed or gone as H₂ at 0.1 Pa, and always where we lack the H's energy. The layer is then taken to be complete, unless heat removes one of its molecules, or takes one over the top of a scission on a metal (other than a β hydrogen's), within a second, which may only thin it, and the precursor then has no rate. Nor has it where a form that wouldn't last crosses such a top, or loses one of two fragments other than H, sooner than it returns to the gas. Otherwise, where no form stays the surface is taken to be clean, though a few molecules may still break there, and where only another form does, whose layer wasn't calculated, the precursor has no rate. A layer is full by our own cut-off on what a further molecule gains, and a missing molecule's site is as it was before the inhibitor came. Further bonds, cross-links and reactions of a molecule's leftover ligands are left out, and only a few sorts of loss were searched. A form that has given off a by-product is assumed not to return, though on a hydroxylated oxide it might, by taking a neighbouring OH's proton.", "the_inhibitor's_fate": {"W(110)": {"note": "These leave out its decomposition, which has no calculated rate.", "r²SCAN+rVV10": ["stays unless it decomposes", "stays unless it decomposes", "stays but may not fill its layer"], "rev-vdW-DF2": ["stays unless it decomposes", "stays unless it decomposes", "stays but may not fill its layer"], "optB88-vdW": ["stays unless it decomposes", "stays unless it decomposes", "stays unless it decomposes"]}, "HfO₂": {"rev-vdW-DF2": ["reacts too slowly to stay", "thins or decomposes", "thins or decomposes"], "optB88-vdW": ["reacts too slowly to stay", "stays but takes a proton back", "thins or decomposes"], "HSE06-D3(BJ)": ["reacts too slowly to stay", "thins or decomposes", "thins or decomposes"], "ωB97M-V": ["stays in another form", "stays but takes a proton back", "thins or decomposes"]}}, "log10_of_the_precursor's_uptake_on_W(110)_over_that_on_HfO₂": {"without the inhibitor": {"r²SCAN+rVV10": [0.0, 0.0, 0.0], "rev-vdW-DF2": [0.0, 0.0, 0.2], "optB88-vdW": [0.0, 0.0, 0.0], "spread": [0.0, 0.0, 0.2]}}, "at_250_C": {"the inhibitor": "By r²SCAN+rVV10, on W(110) the inhibitor stays unless it decomposes, and on HfO₂ it stays but may not fill its layer. On W(110) no rate is given for the layer's loss by heat or H₂O. On HfO₂ heat removes a better-held molecule of the layer in about 10^0 s (imidazole* → imidazole, +1.9 eV), which may only thin it, as it's crowded. What that leaves can differ from the calculated gap. On HfO₂ the full layer's free energy is about 0.2 eV a cell above that of 3 of its 4 molecules, with its by-product at 0.1 Pa, so it may not fill. On HfO₂ a molecule of the layer takes a proton from the face in about 10^-12 s and stays in that form, which the uptakes leave out. On HfO₂ no rate is given for the layer's loss by H₂O. By rev-vdW-DF2 and HSE06-D3(BJ), on HfO₂ it thins or decomposes. The film's own surface is like HfO₂, so in this model further doses of the inhibitor would fare on the film as they do there.", "without the inhibitor": "By r²SCAN+rVV10, on W(110) the precursor binds by 4.0 eV and stays, and is assumed to be taken up at every collision, which is an upper limit, as any barrier on its way in is left out. On HfO₂ the precursor is taken up by reacting (O–H* + Hf(NMe₂)₄ → O–Hf(NMe₂)₃* + HNMe₂), at about 10^4 s⁻¹. Its calculated uptake is within tenfold on the two by all 3 methods. It's over 1 s⁻¹ on both by all 3 methods."}}}